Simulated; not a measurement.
{"formula": "Pd12PtCu3", "space_group": "P4/mmm", "property": "magnetocrystalline anisotropy and orbital moments", "method": {"name": "r²SCAN with spin–orbit coupling, in the projected form, by second variation, summed by tetrahedra, without the spins' canting", "program": "dft", "known_error": "On 20 ferromagnetic metals in our tests, given their measured structures and orders, it had the measured easy direction for 16 and the anisotropy constant within a factor of two for 10, but another order can reverse its sign. r²SCAN has no unique form for spins that can tilt. On 60 random magnets with small cells, in the DFT code but with smearing, older PAW data and coarser k-meshes, the spin–orbit part in its multicollinear form, which we trust less, differed from the projected form's by a median of 21%, and had the other sign for 6."}, "notes": ["With so heavy an element, second variation can be a third off a self-consistent result.", "The anisotropy is for 0 K, and includes the dipolar energy. We haven't tested the orbital moments against measurements.", "An element's sites are numbered as they come in the structure.", "The remaining notes are on the crystal's structure and ground state.", "The magnetic orders were compared without spin–orbit coupling, which is strong on Pt, and can change which is lowest."], "caution": "The crystal's structure or ground state is in some doubt; see the notes after the results.", "values": {"anisotropy_constant_MJ_per_m3": -0.46, "anisotropy_energy_meV_per_magnetic_atom": -0.082, "easy_plane_at_right_angles_to": "c", "direction_is_clear_of_the_k_point_error": true, "spin_magnetisation_T": 0.12, "orbital_moments_μB": {"spins along c": {"Pd1": 0.005, "Pd2": 0.011, "Pd3": 0.015, "Pd4": 0.024, "Pd5": 0.013, "Pt": 0.099, "Cu2": 0.004}, "spins along a": {"Pd1": 0.007, "Pd2": 0.008, "Pd3": 0.022, "Pd4": 0.011, "Pd5": 0.012, "Pt": 0.197, "Cu2": 0.004}}}, "structure": {"cell": {"a": 3.862, "c": 15.409}, "sites": [["Pd", "1a", 0, 0, 0], ["Pd", "1b", 0, 0, 0.5], ["Pd", "2g", 0, 0, 0.2536], ["Pd", "4i", 0, 0.5, 0.1297], ["Pd", "4i", 0, 0.5, 0.3767], ["Pt", "1c", 0.5, 0.5, 0], ["Cu", "1d", 0.5, 0.5, 0.5], ["Cu", "2h", 0.5, 0.5, 0.2533]], "relaxed_in": "r²SCAN", "starting_structure": "a calculated one from the Alexandria database"}, "ground_state": {"method": "r²SCAN", "program": "dft", "energy_above_hull_meV_per_atom": 10, "magnetic_order": "ferromagnetic", "kind_of_order_is_decided_in_this_method": false}, "notes_on_the_results": {"notes": ["Spin–orbit coupling is added to the collinear state by second variation. In r²SCAN the spin moments within atomic spheres are Pd1 0.18, Pd2 0.10, Pd3 0.17, Pd4 0.26, Pd5 0.13, Pt 0.35 μB. The magnetic atoms are taken to be those of Pd1, Pd3, Pd4 and Pt.", "The spins lie in the plane at right angles to c. Along c they cost 0.082 meV per magnetic atom more, so K = −0.46 MJ/m³, to within about 0.08 from the k-points and how they are summed.", "In meV per magnetic atom, the energy along a less that along c is made of −0.057 from spin–orbit coupling in second variation with smearing, −0.025 from removing the smearing and +0.000 from the dipolar fields between the atoms (without a sample's shape). Half the change in each element's spin–orbit energy is Pd −0.022, Pt +0.045, Cu +0.002. That splits what two elements cause together equally between them, and would add up to the first part if second order were exact. Here the shares add up to +0.025, which is far from it, so they are at best a rough guide to which element causes the anisotropy.", "Orbital moments are means over a site's atoms, projected on orthogonalised (Löwdin) atomic orbitals, in second variation, and positive where parallel to the atom's spin.", "The anisotropy field 2|K|/M would be 9.3 T, but no field, magnetic hardness or energy product is given as a value where μ₀M is under 0.2 T.", "The dipolar part is summed over the spin density of the run without spin–orbit coupling. It leaves out each atom's field on itself, taking an atom to be all the points that lie nearest to it.", "In its projected form, r²SCAN sees the spin density only along the direction that is being tested, so a tilt of the spins away from that direction has no exchange field. Symmetry lets the spins cant when they lie along some of these directions. The projected form leaves out the energy of that canting, which can exceed the whole anisotropy, and reverse its sign.", "By the DFT code's own check, second variation's spin–orbit part may be off even in sign, through terms of higher order in the coupling or too coarse a k-mesh.", "The finest k-mesh has 5,400 points. The directions' energies are summed on it by tetrahedra, which have no smearing but converge more slowly with the k-mesh. The density, the spin and orbital moments and the elements' shares have a Gaussian smearing of 0.1 eV. The PAW data and the cutoff, of 627 eV, are the defaults of the DFT code.", "The remaining notes are on the crystal's structure and ground state.", "The magnetic order is undecided, since the lowest states are too close to rank with confidence. DFT often gives a metal weak moments that the real one lacks, so this one's may not be real.", "Spin–orbit coupling takes the ground state's largest spin moment from 0.35 to 0.20 μB."]}, "run_times": {"this_property": ["r²SCAN single point (16 atoms, 200 k-points, spin-polarised): 46 s on 8 vCPUs (Intel Xeon).", "NumPy and SciPy, dipolar sum over the spin density: 8 s on 8 vCPUs (Intel Xeon).", "r²SCAN single point with force-theorem magnetic anisotropy, continued from the converged state, 2 runs (16 atoms, 200 k-points, spin-polarised): 5.4 min (1,600-point k-mesh for the non-self-consistent bands) and 13 min (5,400-point k-mesh for the non-self-consistent bands) on 8 vCPUs (Intel Xeon).", "Together these used 2.6 vCPU-hours."]}}